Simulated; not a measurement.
{"formula": "Ra3GaN3", "space_group": "P6_3/m", "property": "electric field gradients and quadrupole couplings", "method": {"name": "r²SCAN+rVV10", "program": "dft", "known_error": "In our tests on 74 crystals, 83 quadrupole couplings of various elements lay typically 10% from the measured ones, and within 25% four times in five, though small ones can be far off."}, "notes": ["The gradients are for atoms at rest. Vzz is the tensor's principal value of largest size. A coupling is the size of eQVzz/h, for the isotope's tabulated quadrupole moment Q (Stone, IAEA, INDC(NDS)-0833, 2021).", "We haven't compared a gradient at Ra with measurement, so the known error doesn't cover it.", "The values leave out spin–orbit coupling.", "The remaining notes are on the crystal's structure and ground state.", "Nearly all the compounds of Ra from which the hull is built are copies of like elements' compounds, so a missing competing phase is likelier than usual."], "caution": "Some of these results are doubtful; see the notes after them.", "structure": {"cell": {"a": 8.234, "c": 5.846}, "sites": [["Ra", "6h", 0.3593, 0.0675, 0.25], ["Ga", "2c", "1/3", "2/3", 0.25], ["N", "6h", 0.1119, 0.6854, 0.25]], "relaxed_in": "r²SCAN+rVV10", "starting_structure": "a guess, made by putting other elements into another crystal's structure, with its cell estimated from like compounds, by learned potentials and a fit to DFT's volumes"}, "values": {"sites": {"Ra": {"Vzz_1e21_V_per_m2": 44.6, "asymmetry": 0.06}, "Ga": {"Vzz_1e21_V_per_m2": 19.1, "asymmetry": 0.0, "Vzz_axis": "along c", "isotope": "69Ga", "quadrupole_coupling_size_MHz": 78.9, "highest_NQR_line_MHz": 39.4}, "N": {"Vzz_1e21_V_per_m2": 3.58, "asymmetry": 0.75, "isotope": "14N", "quadrupole_coupling_size_MHz": 1.77, "highest_NQR_line_MHz": 1.66}}}, "ground_state": {"method": "r²SCAN+rVV10", "program": "dft", "energy_above_hull_meV_per_atom": 0, "magnetic_order": "none"}, "notes_on_the_results": {"notes": ["By Löwdin's projections, Ga's p orbital along the axis of Vzz holds 0.53 electrons, and the two across it 0.57 each on average. These counts move charge from anions to cations, so they compare only between sites with like neighbours, and to about 0.03 electron. In our tests an imbalance of under 0.2 electron followed the gradient poorly.", "At Ra and N, a coarser mesh of k-points may change the gradient by up to a quarter, or by 0.04 × 10²¹ V/m² where it is small.", "The remaining notes are on the crystal's structure and ground state.", "The ground state's bands, in r²SCAN+rVV10, touch or overlap only slightly, and that functional can close a real gap.", "Spin–orbit coupling takes the ground state's density of states at the Fermi level from 0.02 to 0.00 per eV per atom."]}, "run_times": {"this_property": ["r²SCAN+rVV10 single point with electric field gradients, 2 runs (14 atoms): 17 s (324 k-points) and 31 s (704 k-points) on 16 vCPUs (Intel Xeon).", "r²SCAN+rVV10 single point (14 atoms, 324 k-points): 24 s on 16 vCPUs (Intel Xeon).", "Together these used 19 vCPU-minutes."]}}